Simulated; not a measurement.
{"material": "amorphous Si₃N₄", "defect": "Na in place of Si", "method": "These results are calculated by density functional theory, in the hybrid HSE06 unless a key names another functional. The film is modelled by 6 periodic cells, with no surface, which were chosen from 32 for a low energy, a wide gap and few dangling bonds. First learned NEP potentials quenched them from the melt at about 20 K/ps and a chosen density, with springs against gas molecules, and the learned PET-MAD-S 1.6 annealed those. r²SCAN then aged each by keeping whichever of over 100 local disturbances lowered it, and r²SCAN+rVV10 relaxed it to zero stress. Plain r²SCAN then relaxed its atoms once more. Each site is a random Si atom of a cell. The film only relaxes about the defect, and isn't melted or annealed with it, so an impurity that was there during growth may be bonded otherwise. Our plane-wave PAW DFT code relaxed each charge at fixed volume and spin, first in r²SCAN (500 eV) from distorted starts and from the neighbouring charges' structures, and then in HSE06 (450 eV) from the best of those, at Γ. Spin–orbit coupling and zero-point motion are left out. Charged cells have Kumagai and Oba's correction, and vertical levels that of Gake et al., both in our own code, with the film's dielectric constants from perturbation theory in r²SCAN, at Γ in one to three of its cells.", "known_error": "In our tests, mostly on vacancies, H and main-group guests in oxides and nitrides, a site's thermodynamic level in HSE06 moved by 0.05 eV in VASP at the same structures (root mean square), by 0.2 in a cell four times as large, and by 0.2 with 60% more starts, which moved a mean of six sites by 0.1. Most hardly moved, and a few by 1 eV or more. Those starts moved HSE06's vertical levels by 0.4 eV, and formation energies in both HSE06 and r²SCAN by 0.2, apart from two sites in Si₃N₄. Where we compared them, HSE06's gaps of such cells lay from about 1.5 eV under measured ones (SiO₂ and AlN) to about 1 over (Nb₂O₅), so whether a level near an edge is in a real film's gap isn't settled.", "check_against_measurements": "We found no measured level of an identified defect in an amorphous nitride. In HSE06, eleven vertical levels in amorphous oxides were 0.9 eV from measured absorption, photoemission and detrapping energies (root mean square), which misses our bar of 0.6, though an absorption also has the attraction that these leave out. The error in a change was 1.2 eV, against 2.1 for predicting none. HSE06's thermodynamic levels in two silicate glasses failed against redox potentials in melts: under 80% of pairs were in order, and changes were worse than predicting none. A melt compensates each charge and these cells don't, and the errors follow the defect's charge, by about 1 eV for each unit.", "definitions": "A level is the Fermi level at which two relaxed charges are equal in energy, whatever barrier lies between them. A vertical level keeps the atoms of its first charge, and has no attraction between electron and hole. Each method's edges are its own highest filled and lowest empty levels of the same cell with nothing added. They can be tail states, and they and the film's own traps can lie on the miscoordinated atoms that a fast quench leaves. U is the level at which a charge gains an electron less that at which it loses one. It is given only at sites where every carrier is on or beside the defect, and the spin on the Na changes in both steps with no bond between anions made or broken, so its mean needn't be the difference of the mean levels. A carrier counts as spread if under about half of it lies in a sphere of 15 atoms' volume. So small a cell can't hold a shallow, hydrogen-like state. A state with no unpaired electron is spin-restricted. Each method has its own state of each charge, which is the lowest that it found, except that one with a spread carrier has to be 0.7 eV lower to count, and one with a carrier trapped elsewhere 0.5 eV. Charges that weren't tried can be lower, as the film itself can trap further carriers. A bond is any contact within 0.45 Å of the covalent radii's sum that no third atom bridges at over 80°. Formation energies have the Fermi level at the method's own valence edge, and exchange atoms with bcc Na and Si. They leave out what the glass itself gained, where undoing the defect shows a gain. If the Na held all the change, its formal valence would be the charge plus 4. An atom's spin or share is that in its Voronoi cell.", "charges_tried": ["−1", "−2", "−3"], "site": "4 of 6", "place_angstrom": [-0.21, 3.17, 8.38], "bonds_of_the_Si_that_was_there_in_r2scan": "N at 1.68, N at 1.74, N at 1.75, N at 1.75 Å", "the_host_cells_atoms_by_number_of_bonds_in_r2scan": {"N": {"2": 3, "3": 56, "4": 5}, "Si": {"4": 46, "5": 2}}, "structure_before_relaxing_made_from_the_r2scan_host": {"lattice_angstrom": [[10.895, -0.11, -0.23], [-0.111, 10.593, 0.037], [-0.231, 0.037, 10.568]], "positions_angstrom": {"N1": [8.18, 4.23, 0.93], "N2": [6.52, 0.1, 9.46], "N3": [7.82, 9.2, 4.79], "N4": [3.16, 2.53, 0.58], "N5": [0.16, 4.86, 8.09], "N6": [5.73, 0.32, 6.84], "N7": [5.23, 3.56, 2.25], "N8": [5.9, 0.13, 4.06], "N9": [1.57, 10.33, 7.78], "N10": [7.11, 6.58, 0.59], "N11": [5.29, 4.15, 7.15], "N12": [2.09, 9.65, 10.44], "N13": [7.27, 9.54, 2.02], "N14": [4.32, 7.58, 6.56], "N15": [3.23, 3.65, 5.17], "N16": [2.48, 4.24, 2.72], "N17": [7.47, 2.34, 8.16], "N18": [1.25, 0.19, 2.22], "N19": [9.86, 2.35, 6.88], "N20": [9.54, 6.27, 9.98], "N21": [8.59, 1.46, 0.4], "N22": [4.88, 6.47, 9.06], "N23": [1.02, 7.09, 6.51], "N24": [9.58, 3.28, 4.01], "N25": [4.81, 5.26, 4.49], "N26": [6.9, 1.74, 2.34], "N27": [1.92, 1.7, 6.45], "N28": [6.91, 8.38, 7.76], "N29": [8.71, 10.39, 7.96], "N30": [4.51, 9.2, 8.72], "N31": [4.66, 8.19, 0.63], "N32": [4.71, 6.1, 1.79], "N33": [8.92, 7.16, 2.11], "N34": [7.29, 5.13, 8.63], "N35": [2.18, 9.92, 4.8], "N36": [9.76, 3.53, 9.56], "N37": [10.87, 2.75, 1.55], "N38": [7.17, 5.26, 3.31], "N39": [8.37, 8.78, 10.25], "N40": [5.85, 2.62, 10.38], "N41": [7.79, 4.11, 5.99], "N42": [1.22, 1.8, 4.05], "N43": [1.27, 2.48, 8.97], "N44": [5.33, 8.03, 3.6], "N45": [9.33, 7.93, 6.5], "N46": [3.6, 4.05, 9.38], "N47": [-0.28, 8.82, 8.97], "N48": [2.66, 8.55, 2.48], "N49": [1.31, 4.8, 0.21], "N50": [10.42, 10.21, 5.78], "N51": [2.99, 6.85, 4.39], "N52": [9.47, 0.51, 3.03], "N53": [5.72, 2.46, 4.88], "N54": [2.82, 5.52, 7.28], "N55": [0.02, 5.5, 2.73], "N56": [2.38, 7.81, 8.79], "N57": [3.78, 1.49, 3.0], "N58": [8.13, 1.24, 5.53], "N59": [3.88, 1.31, 8.79], "N60": [9.49, 5.95, 4.81], "N61": [0.95, 4.51, 5.32], "N62": [0.29, 7.95, 4.06], "N63": [0.25, 8.2, 1.18], "N64": [6.75, 6.78, 5.57], "Si65": [7.53, 9.54, 8.91], "Si66": [2.08, 3.61, 10.06], "Si67": [6.29, 0.96, 5.51], "Si68": [5.5, 5.11, 2.94], "Si69": [5.27, 7.87, 7.98], "Si70": [10.62, 7.15, 2.35], "Si71": [8.03, 5.71, 1.96], "Si72": [4.94, 7.01, 5.02], "Si73": [5.34, 6.65, 0.23], "Si74": [1.35, 0.1, 6.06], "Si75": [7.65, 8.09, 6.18], "Si76": [7.79, 5.53, 4.99], "Si77": [4.2, 5.05, 8.19], "Si78": [5.13, 0.16, 8.33], "Si79": [10.46, 7.28, 5.35], "Si80": [6.63, 3.06, 1.33], "Si81": [4.85, 3.74, 5.55], "Si82": [8.1, 0.59, 1.91], "Si83": [1.75, 2.88, 5.28], "Si84": [2.38, 0.58, 3.5], "Si85": [2.02, 8.28, 4.08], "Si86": [7.11, 1.65, 9.69], "Si87": [3.44, 8.7, 9.91], "Si88": [10.62, 5.05, 9.49], "Si89": [6.99, 3.97, 7.55], "Si90": [8.9, 2.9, 5.45], "Si91": [9.89, 9.35, 7.28], "Si92": [9.53, 2.9, 0.5], "Si93": [7.93, 5.56, 10.0], "Si94": [7.91, 8.21, 1.15], "Si95": [9.12, -0.08, 4.68], "Si96": [0.98, 4.37, 1.87], "Si97": [1.35, 9.15, 8.96], "Si98": [4.19, 7.75, 2.26], "Si99": [2.68, 7.22, 7.19], "Si100": [3.54, 2.98, 2.14], "Si101": [11.0, 1.32, 2.58], "Si102": [2.93, 5.1, 4.26], "Si103": [5.48, 1.63, 3.37], "Si104": [6.51, 9.3, 3.63], "Si105": [1.56, 9.36, 1.39], "Si106": [1.18, 5.39, 6.84], "Si107": [2.27, 1.35, 8.1], "Si108": [10.42, 4.69, 4.07], "Si109": [8.53, 1.32, 7.27], "Si110": [9.9, 7.98, 10.1], "Si111": [4.21, 2.55, 9.93], "Na112": [-0.21, 3.17, 8.38]}}, "gap_in_hse06_ev": 4.14, "gap_in_r2scan_ev": 3.26, "levels": [{"charges": "−1/−2", "above_valence_edge_in_hse06_ev": 1.67, "below_conduction_edge_in_hse06_ev": 2.47, "above_valence_edge_in_r2scan_ev": 0.82, "notes_on_hse06": ["Here the spin changes on the atoms beside the Na, and hardly on the Na itself."]}, {"charges": "−2/−3", "above_valence_edge_in_hse06_ev": 2.14, "below_conduction_edge_in_hse06_ev": 2.0, "above_valence_edge_in_r2scan_ev": 1.47, "notes_on_hse06": ["Here the spin changes on the atoms beside the Na, and hardly on the Na itself."]}], "vertical_levels": [{"from_charge": "−2", "to_charge": "−3", "above_valence_edge_in_hse06_ev": 3.81, "below_conduction_edge_in_hse06_ev": 0.33}, {"from_charge": "−3", "to_charge": "−2", "above_valence_edge_in_hse06_ev": 1.16, "below_conduction_edge_in_hse06_ev": 2.98}], "states_in_hse06": [{"charge": "−1", "unpaired_electrons": 0, "carriers": "on or beside the defect", "lowest_of_the_charges_tried_at_fermi_levels": "below 1.67 eV", "formation_energy_in_r2scan_ev": 6.45, "correction_included_in_hse06_ev": 0.21, "bonds_of_the_added_Na": "N at 2.20, N at 2.32, N at 2.33, N at 2.43 Å", "new_bonds_between_anions": ["N19–N58 at 1.52 Å"], "other_minima": [{"uncorrected_energy_over_this_in_hse06_ev": 0.09, "unpaired_electrons": 2}, {"uncorrected_energy_over_this_in_hse06_ev": 0.16, "unpaired_electrons": 0}, {"uncorrected_energy_over_this_in_hse06_ev": 0.18, "unpaired_electrons": 2, "carriers": "some trapped elsewhere in the film"}], "unpaired_electrons_tried_in_either_method": [0, 2], "starts": {"HSE06": 5, "r²SCAN": 19}, "largest_force_ev_per_angstrom": 0.015, "relaxed_positions_of_atoms_that_moved_over_0.15_angstrom": {"N1": [8.07, 4.22, 1.06], "N6": [6.26, 0.51, 6.98], "N10": [6.97, 6.75, 0.78], "N17": [7.5, 2.5, 8.4], "N19": [8.82, 1.77, 6.33], "N20": [9.67, 6.23, 9.92], "N36": [9.54, 3.78, 9.8], "N40": [5.83, 2.58, 10.53], "N43": [1.36, 2.26, 9.16], "N52": [9.56, 0.42, 2.94], "N58": [8.15, 1.16, 5.11], "N59": [4.02, 1.33, 8.71], "Si66": [2.07, 3.46, 10.04], "Si71": [7.91, 5.8, 1.89], "Si86": [7.13, 1.73, 9.87], "Si88": [10.77, 4.95, 9.4], "Si90": [8.56, 2.97, 5.18], "Si92": [9.49, 2.98, 0.68], "Si93": [8.37, 5.08, 9.81], "Si95": [9.2, -0.19, 4.56], "Si109": [7.83, 1.09, 7.52], "Na112": [-0.54, 2.65, 8.11]}}, {"charge": "−2", "unpaired_electrons": 1, "carriers": "on or beside the defect", "lowest_of_the_charges_tried_at_fermi_levels": "above 1.67 eV and below 2.14 eV", "formation_energy_in_r2scan_ev": 7.28, "correction_included_in_hse06_ev": 0.8, "bonds_of_the_added_Na": "N at 2.15, N at 2.31, N at 2.43, N at 2.54 Å", "atoms_with_most_spin": [{"atom": "N19", "spin": 0.83, "from_the_added_atom_angstrom": 2.3, "bonds": "Si at 1.73, Si at 1.82, Na at 2.31 Å"}], "other_minima": [{"uncorrected_energy_over_this_in_hse06_ev": 0.06, "unpaired_electrons": 1, "carriers": "some trapped elsewhere in the film"}, {"uncorrected_energy_over_this_in_hse06_ev": 0.16, "unpaired_electrons": 1}], "unpaired_electrons_tried_in_either_method": [1], "starts": {"HSE06": 4, "r²SCAN": 14}, "largest_force_ev_per_angstrom": 0.035, "relaxed_positions_of_atoms_that_moved_over_0.15_angstrom": {"N1": [8.06, 4.22, 1.07], "N6": [6.28, 0.47, 6.99], "N10": [6.97, 6.76, 0.78], "N19": [9.59, 2.21, 6.86], "N36": [9.52, 3.75, 9.82], "N43": [1.45, 2.34, 9.09], "N58": [8.09, 1.21, 5.36], "N59": [4.05, 1.34, 8.7], "Si71": [7.9, 5.81, 1.9], "Si78": [5.3, 0.2, 8.36], "Si88": [10.75, 4.91, 9.38], "Si92": [9.45, 3.01, 0.73], "Si93": [8.36, 5.05, 9.81], "Si109": [8.11, 1.21, 7.21], "Na112": [-0.61, 1.71, 9.2]}}, {"charge": "−3", "unpaired_electrons": 0, "lowest_of_the_charges_tried_at_fermi_levels": "above 2.14 eV", "formation_energy_in_r2scan_ev": 8.74, "correction_included_in_hse06_ev": 1.71, "bonds_of_the_added_Na": "N at 2.12, N at 2.39, N at 2.45, N at 2.61, N at 2.79 Å", "unpaired_electrons_tried_in_either_method": [0], "starts": {"HSE06": 3, "r²SCAN": 10}, "largest_force_ev_per_angstrom": 0.009, "relaxed_positions_of_atoms_that_moved_over_0.15_angstrom": {"N1": [8.05, 4.23, 1.05], "N5": [0.18, 5.07, 8.06], "N10": [6.95, 6.77, 0.77], "N36": [9.53, 3.74, 9.81], "N43": [1.47, 2.4, 9.07], "Si71": [7.89, 5.81, 1.89], "Si88": [10.75, 4.94, 9.4], "Si92": [9.44, 3.0, 0.71], "Si93": [8.36, 5.03, 9.81], "Na112": [-0.53, 1.74, 9.29]}}]}